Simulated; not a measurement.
{"reaction": "PtHMe(cod) → Pt(cod) + CH4", "what": "Reductive elimination of H–Me from (1,5-cyclooctadiene)hydrido(methyl)platinum, in the gas", "ligands": {"Me": "methyl", "cod": "1,5-cyclooctadiene"}, "about": "Each species is calculated as one uncharged molecule in vacuum, in its lowest form found, whatever its form in a real solid, liquid or vapour. Molecules are chosen to fill series, and some have never been made.", "method": {"program": "The DFT code, in Gaussian basis sets, with all electrons and scalar relativity (X2C).", "structures": "Shapes, conformers and spins were searched with the learned potential OrbMol-v2. The lowest few of each spin were then relaxed in PBE0-D3(BJ), which also gave the harmonic vibrations. That used x2c-TZVPPall on C and H, and the energies' basis on other atoms.", "energies": "Single points on those structures, each with a search for lower electronic states, in x2c-TZVPPall (quadruple zeta from K on) with added diffuse functions, and with no counterpoise correction. Open shells are unrestricted, and so is a singlet where that lowers it. Each species has the spin that is lowest in ωB97M-V, which is the main method. ωB97M(2) is a double hybrid. Its second-order term can fail badly for a partly filled d shell, above all in the first row.", "CCSD(T)": "On restricted Hartree–Fock orbitals, in x2c-TZVPPall, plus MP2's change on going to x2c-QZVPPall with added diffuse functions. Hf to Hg instead have cc-pwCVTZ-PP and cc-pwCVQZ-PP, with core potentials. The valence is correlated, with any shells just under it, and the rest is frozen. It isn't extrapolated to a complete basis.", "thermal_terms": "An ideal gas at 1 bar, of rigid rotors with PBE0-D3(BJ)'s unscaled harmonic vibrations. The entropy of modes under about 100 cm⁻¹ is damped by Grimme's formula. Only one conformer counts, so entropies and free energies of floppy molecules are rough. All the methods share these terms, and the spin–orbit shift.", "charges_and_bond_orders": "Intrinsic charges and spin populations come from the DFT code's own form of intrinsic atomic orbitals, and bond orders are Wiberg–Mayer indices in similar orbitals.", "spin_orbit_coupling": "Its shift is that of self-consistent two-component PBE0, in a triple-zeta basis with spin–orbit core potentials on heavy atoms. A light degenerate radical has its first-order lowering instead, and a free F, Cl or Br atom has its hydride's shift plus that lowering (an atom's from the DFT code's built-in PBE atom)."}, "check_against_measurements": "This reaction counts as unchecked, as the check had too few cases like it. On 16 measured enthalpies of reductive elimination (of H2, CH4, SiH4 or a halogen, mostly from groups 13 and 14), ωB97M-V is off by a mean of 11 kJ/mol (3.7%), and passes the marks that were set beforehand.", "check_of_the_search": "Of 139 random reactions that were searched again, with 2.5 times the effort and other random starts, 0 of 263 species and 2 of 32 saddles came out over 4 kJ/mol lower. The largest fall in a barrier was 41 kJ/mol (13%). The reaction enthalpies moved by a mean of 0.1 kJ/mol (0.04%). That leaves out 1 whose repeat hadn't ended.", "products_less_reactants": {"enthalpy_at_298_K_kJ_per_mol": {"ωB97M-V": 168.1, "PBE0-D3(BJ)": 168.3, "r²SCAN-D4": 182.2, "ωB97M(2)": 179.4, "CCSD(T)": 158.9}, "agreement": "The 5 values agree on its sign. They span 23 kJ/mol, or 14% of ωB97M-V's.", "its_parts_kJ_per_mol": {"ωB97M-V electronic energy": 161.0, "spin–orbit shift": 5.9, "PBE0-D3(BJ) zero-point energy": -3.1, "heating to 298 K": 4.4}, "PBE0-D3(BJ)_entropy_at_298_K_J_per_mol_K": 150, "ωB97M-V_Gibbs_energy_at_1_bar_kJ_per_mol": {"298 K": 123, "500 K": 94, "700 K": 66}, "D3(BJ)_dispersion's_part_of_PBE0's_value_kJ_per_mol": 14.5}, "barrier": {"path": "One step, in the reactant's spin, in which a hydrogen moves from the centre to the ligand, which leaves. No other mechanism was searched, and one may be faster.", "search": "It's the lowest found in 24 tries with the learned potential OrbMol-v2, refined in PBE0-D3(BJ). Only the potential's own saddle, which lies close by, was followed downhill to both sides.", "check_against_measurements": "This reaction counts as unchecked, as the check had too few cases like it. A check on 9 measured activation energies (of β-hydride elimination from alkyls of B, Al and Ga, and of the decay of SiH4, Si2H6 and GeH4) missed its marks, as only 5 gave a saddle in PBE0. With ωB97M-V added for such saddles, 9 of the same cases give one, and ωB97M-V is off by a mean of 10 kJ/mol (6.3%), and most on Si2H6, whose saddle lies under its products. Its changes between like molecules are 83% off, and too few are clear for a verdict.", "notes": ["In enthalpy the saddle lies below the separate products, so parting those takes more than this barrier."], "from_the_separate_reactants_to_the_saddle_without_tunnelling": {"enthalpy_at_298_K_kJ_per_mol": {"ωB97M-V": 114.1, "PBE0-D3(BJ)": 111.9, "r²SCAN-D4": 119.3, "ωB97M(2)": 118.0, "CCSD(T)": 112.8}, "agreement": "The 5 values agree on its sign. They span 7 kJ/mol, or 7% of ωB97M-V's.", "its_parts_kJ_per_mol": {"ωB97M-V electronic energy": 115.9, "spin–orbit shift": 4.1, "PBE0-D3(BJ) zero-point energy": -7.6, "heating to 298 K": 1.7}, "PBE0-D3(BJ)_entropy_at_298_K_J_per_mol_K": 15, "ωB97M-V_Gibbs_energy_at_1_bar_kJ_per_mol": {"298 K": 110, "500 K": 108, "700 K": 106}, "D3(BJ)_dispersion's_part_of_PBE0's_value_kJ_per_mol": 0.5}, "saddle_in_PBE0-D3(BJ)": {"imaginary_wavenumber_cm⁻¹": 657, "breaking": [{"bond": "Pt–H", "length_Å": 1.604, "order": 0.43}, {"bond": "Pt–C", "length_Å": 2.148, "order": 0.44}], "forming": [{"bond": "C–H", "length_Å": 1.394, "order": 0.52}], "moving_hydrogen's_intrinsic_charge_e": 0.09, "centre's_intrinsic_charge_e": 0.23, "atoms_Å": "Pt 0.000 0.000 0.000; H -0.043 1.601 0.087; C -1.220 1.641 -0.661; H -2.166 1.355 -0.198; H -1.121 2.724 -0.559; H -1.222 1.412 -1.728; C -1.507 -2.577 1.091; C -0.058 -2.693 1.583; C 0.858 -1.543 1.214; C 1.584 -1.419 0.024; C 1.588 -2.353 -1.155; C 0.312 -3.168 -1.404; C -0.934 -2.344 -1.385; C -1.701 -2.093 -0.315; H -2.005 -3.545 1.221; H -2.036 -1.881 1.746; H -0.091 -2.760 2.673; H 0.384 -3.632 1.248; H 1.262 -1.006 2.066; H 2.479 -0.802 0.071; H 1.803 -1.752 -2.045; H 2.433 -3.046 -1.054; H 0.238 -3.980 -0.683; H 0.407 -3.643 -2.383; H -1.235 -1.900 -2.329; H -2.598 -1.504 -0.480"}}, "rates": {"method": "Transition-state theory for this one path, with no tunnelling or recrossing. It's capped where the step or its reverse would outrun the collisions of hard spheres 5 Å across. It's the forward rate alone, in the high-pressure limit, so a small molecule at a reactor's pressure can be far slower, and a surface far faster. The rates aren't checked against measurements, and an error of 10 kJ/mol changes one 8-fold at 300 °C. The methods share their entropies, whose error can be tenfold too, and isn't in the spread.", "200 °C": {"log10_of_the_rate_per_s": {"ωB97M-V": -0.8, "PBE0-D3(BJ)": -0.8, "r²SCAN-D4": -2.4, "ωB97M(2)": -2.0, "CCSD(T)": 0.2}, "spread_across_methods_in_powers_of_ten": 2.6, "in_ωB97M-V": {"set_by": "the products' parting", "ΔH_kJ_per_mol": 166, "log10_of_the_prefactor_of_exp(−ΔH/RT)_per_s": 17.5}}, "300 °C": {"log10_of_the_rate_per_s": {"ωB97M-V": 2.3, "PBE0-D3(BJ)": 2.3, "r²SCAN-D4": 1.1, "ωB97M(2)": 1.3, "CCSD(T)": 3.2}, "spread_across_methods_in_powers_of_ten": 2.1, "in_ωB97M-V": {"set_by": "the products' parting", "ΔH_kJ_per_mol": 164, "log10_of_the_prefactor_of_exp(−ΔH/RT)_per_s": 17.3}}, "400 °C": {"log10_of_the_rate_per_s": {"ωB97M-V": 4.5, "PBE0-D3(BJ)": 4.5, "r²SCAN-D4": 3.4, "ωB97M(2)": 3.7, "CCSD(T)": 5.0}, "spread_across_methods_in_powers_of_ten": 1.6, "in_ωB97M-V": {"set_by": "the products' parting", "ΔH_kJ_per_mol": 163, "log10_of_the_prefactor_of_exp(−ΔH/RT)_per_s": 17.1}}}, "species": [{"species": "PtHMe(cod)", "name": "(1,5-cyclooctadiene)hydrido(methyl)platinum", "formula": "C9H16Pt", "spin": "singlet", "spins_tried": ["singlet", "triplet"], "starts_relaxed": {"by the learned potential": 46, "by DFT, until clearly higher": 2}, "in_PBE0-D3(BJ)": {"bonds_to_the_centre": [{"ligand": "H", "count": 1, "distances_Å": {"Pt–H": 1.582}, "bond_order": 0.69, "relaxed_force_constant_N_per_m": 267, "ligand's_intrinsic_charge_e": -0.22}, {"ligand": "Me", "count": 1, "distances_Å": {"Pt–C": 2.051}, "bond_order": 0.7, "relaxed_force_constant_N_per_m": 248, "ligand's_intrinsic_charge_e": -0.35}, {"ligand": "cod", "count": 1, "binds": "by 4 of its 4 possible donor atoms", "distances_Å": {"Pt–C": [2.195, 2.221, 2.226, 2.251]}, "sum_of_those_bonds'_orders": 1.3, "ligand's_intrinsic_charge_e": -0.07}], "angles_degrees": {"C–Pt–H": [85], "C–Pt–cod": [138], "H–Pt–cod": [138]}, "centre's_charge_e": {"intrinsic": 0.64, "Bader": 0.31}, "dipole_moment_D": 3.83, "highest_filled_level_eV": -6.36, "orbital_gap_eV": 5.35, "zero_point_energy_kJ_per_mol": 598.0, "entropy_at_298_K_J_per_mol_K": 431, "strongest_harmonic_infrared_bands_[cm⁻¹,km/mol]": [[2201, 144], [3016, 57], [3027, 63], [3076, 64], [3110, 48]], "atoms_Å": "Pt 0.000 0.000 0.000; H 0.778 1.279 0.512; C -1.303 1.353 -0.822; H -1.812 1.914 -0.032; H -0.775 2.085 -1.437; H -2.065 0.868 -1.442; C -1.336 -2.425 1.197; C 0.118 -2.629 1.644; C 1.003 -1.438 1.363; C 1.772 -1.275 0.225; C 1.807 -2.198 -0.960; C 0.438 -2.766 -1.359; C -0.688 -1.774 -1.201; C -1.485 -1.657 -0.085; H -1.843 -3.394 1.116; H -1.869 -1.869 1.971; H 0.124 -2.823 2.719; H 0.542 -3.519 1.179; H 1.265 -0.830 2.222; H 2.599 -0.575 0.281; H 2.212 -1.630 -1.800; H 2.513 -3.019 -0.780; H 0.215 -3.667 -0.789; H 0.483 -3.077 -2.405; H -1.046 -1.306 -2.112; H -2.427 -1.130 -0.200"}}, {"species": "Pt(cod)", "name": "(1,5-cyclooctadiene)platinum", "formula": "C8H12Pt", "spin": "singlet", "spins_tried": ["singlet", "triplet"], "starts_relaxed": {"by the learned potential": 46, "by DFT, until clearly higher": 5}, "in_PBE0-D3(BJ)": {"bonds_to_the_centre": [{"ligand": "cod", "count": 1, "binds": "by 2 of its 4 possible donor atoms", "distances_Å": {"Pt–C": [2.02, 2.02, 4.401, 4.402]}, "sum_of_those_bonds'_orders": 1.46, "ligand's_intrinsic_charge_e": -0.01}], "centre's_charge_e": {"intrinsic": 0.01, "Bader": -0.1}, "dipole_moment_D": 0.15, "highest_filled_level_eV": -5.9, "orbital_gap_eV": 4.08, "zero_point_energy_kJ_per_mol": 477.5, "entropy_at_298_K_J_per_mol_K": 394, "strongest_harmonic_infrared_bands_[cm⁻¹,km/mol]": [[762, 47], [3010, 42], [3063, 39], [3090, 66], [3169, 37]], "atoms_Å": "Pt 0.000 0.000 0.000; C -2.053 -1.044 2.000; C -2.653 -2.059 1.026; C -2.326 -3.470 1.385; C -1.218 -4.104 1.024; C -0.125 -3.503 0.202; C 0.890 -2.726 1.041; C 0.588 -1.301 1.428; C -0.621 -0.610 1.822; H -2.160 -1.422 3.026; H -2.648 -0.126 1.963; H -3.738 -1.931 1.026; H -2.303 -1.814 0.019; H -3.034 -3.986 2.029; H -1.056 -5.116 1.385; H -0.526 -2.829 -0.560; H 0.406 -4.300 -0.324; H 1.097 -3.283 1.965; H 1.841 -2.691 0.501; H 1.472 -0.862 1.896; H -0.408 0.212 2.509"}}, {"species": "CH4", "name": "methane", "formula": "CH4", "smiles": "C", "spin": "singlet"}], "run_times": ["search over shapes, conformers and spins, with the learned potential OrbMol-v2, 3 runs (5 to 26 atoms): 17 to 321 s each on 4 vCPUs (AMD EPYC).", "PBE0-D3(BJ) relaxations and vibrations, in the DFT code (26 atoms): 319 s on 16 vCPUs (AMD EPYC).", "single points in four functionals, with PBE0's charges and bond orders, in the DFT code, 2 runs (26 atoms): 141 to 162 s each on 16 vCPUs (AMD EPYC).", "PBE0-D3(BJ) relaxations and vibrations, in the DFT code (21 atoms): 913 s on 8 vCPUs (AMD EPYC).", "single points in four functionals, with PBE0's charges and bond orders, in the DFT code (21 atoms): 600 s on 8 vCPUs (AMD EPYC).", "PBE0-D3(BJ) relaxations and vibrations, in the DFT code (5 atoms): 7 s on 4 vCPUs (AMD EPYC).", "single points in four functionals, with PBE0's charges and bond orders, in the DFT code (5 atoms): 14 s on 4 vCPUs (AMD EPYC).", "PBE0 single points without and with spin–orbit coupling, in the DFT code, 3 runs (21 to 26 atoms): 19 to 26 s each on 8 vCPUs (AMD EPYC).", "CCSD(T) in a triple-zeta basis, and MP2 in a quadruple-zeta one, in the DFT code, 2 runs (26 atoms): 39 to 42 s each on one H200.", "CCSD(T) in a triple-zeta basis, and MP2 in a quadruple-zeta one, in the DFT code (21 atoms): 661 s on 32 vCPUs (AMD EPYC).", "PBE0 single points without and with spin–orbit coupling, in the DFT code (5 atoms): 3 s on 4 vCPUs (AMD EPYC).", "CCSD(T) in a triple-zeta basis, and MP2 in a quadruple-zeta one, in the DFT code (5 atoms): 5 s on 4 vCPUs (AMD EPYC).", "search for the saddle point, with the learned potential OrbMol-v2 (26 atoms): 708 s on 4 vCPUs (AMD EPYC).", "PBE0-D3(BJ) saddle search and vibrations, in the DFT code (26 atoms): 202 s on 16 vCPUs (AMD EPYC)."]}